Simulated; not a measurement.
{"formula": "Bi2NiSbO8", "space_group": "Cmmm", "property": "magnetic moments under pressure", "method": {"name": "r²SCAN+U (U = 2.4 eV on Ni), from cells of slightly less and more volume with the shape and atoms relaxed, at 0 K", "program": "dft", "known_error": "In our tests of r²SCAN on three strongly magnetic metals, the net moment's fall with pressure was within 12% of the measured one in two of them, but three times too small in YFe₂, and in 29 crystals whose d ln m/d ln V was 1 or more, another meta-GGA found no magnetic order in half, and typically differed by a factor of two in the rest."}, "notes": ["The values leave out spin–orbit coupling.", "The remaining notes are on the crystal's structure and ground state.", "r²SCAN+U can choose the wrong magnetic order, or give one to a crystal that really has none."], "caution": "The crystal's structure or ground state is in some doubt; see the notes after the results.", "structure": {"cell": {"a": 6.798, "b": 6.8, "c": 6.63}, "sites": [["Bi", "4k", 0, 0, 0.2437], ["Ni", "2b", 0.5, 0, 0], ["Sb", "2c", 0.5, 0, 0.5], ["O", "4i", 0, 0.2038, 0], ["O", "4j", 0, 0.2045, 0.5], ["O", "8o", 0.3158, 0, 0.2648]], "relaxed_in": "r²SCAN+U (U = 2.4 eV on Ni)", "starting_structure": "a calculated one from the Alexandria database"}, "values": {"log_moment_slope_with_log_volume": 0.01, "hydrostatic_bulk_modulus_GPa": 161}, "ground_state": {"method": "r²SCAN+U", "program": "dft", "energy_above_hull_meV_per_atom": 74, "magnetic_order": "antiferromagnetic", "kind_of_order_is_decided_in_this_method": false}, "notes_on_the_results": {"notes": ["With 2% less and more volume (steps of 0.02 in ln V), and the shape and atoms relaxed, in the same magnetic order, the pressure changes by +3.39 and −3.06 GPa, which is a bulk modulus of 161 GPa. Each 1% of volume changes a by 0.38%, b by 0.42% and c by 0.20%.", "The integral of the spin density's size, which is 0.17 μB per atom, changes by −0.01% when squeezed and by +0.02% when stretched, so d ln m/d ln V is 0.01.", "The remaining notes are on the crystal's structure and ground state.", "The magnetic order is undecided, since the lowest states are too close to rank with confidence.", "The crystal comes out as a metal with its U, which suits insulators: a U favours moments, and an order of charges or orbitals that would open a gap can be missed."]}, "run_times": {"this_property": ["r²SCAN+U relaxation in a fixed cell, 6 runs (24 atoms, 300 k-points, spin-polarised): from 45 s (4 steps) to 1.7 min (5 steps) on 16 vCPUs, summing to 6.5 min."]}}